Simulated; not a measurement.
{"formula": "K2SiF6", "space_group": "P6_3mc", "property": "band gap under pressure", "method": {"name": "r²SCAN, from cells of slightly less and more volume with the shape and atoms relaxed, at 0 K", "program": "dft", "known_error": "In our tests of r²SCAN on nine mostly stiff crystals without moments, the gap's dE/d ln V was on average 1.0 eV from the measured one and its dE/dP 7 meV per GPa, though a soft crystal's error per GPa can be many times that."}, "notes": ["The remaining notes are on the crystal's structure and ground state.", "The gap of a halide in r²SCAN is typically 25 to 35% too narrow, by our tests."], "structure": {"cell": {"a": 5.596, "c": 9.142}, "sites": [["K", "2a", 0, 0, 0], ["K", "2b", "1/3", "2/3", 0.2214], ["Si", "2b", "1/3", "2/3", 0.8393], ["F", "6c", 0.1887, 0.8113, 0.7351], ["F", "6c", 0.4756, 0.5244, 0.9479]], "relaxed_in": "r²SCAN", "starting_structure": "a measured one from the Crystallography Open Database"}, "values": {"gap_slope_with_pressure_meV_per_GPa": 199, "gap_slope_with_log_volume_eV": -6.03, "least_direct_gap_slope_with_log_volume_eV": -6.03, "hydrostatic_bulk_modulus_GPa": 30.3}, "ground_state": {"method": "r²SCAN", "program": "dft", "energy_above_hull_meV_per_atom": 0, "band_gap_eV": 8.62, "magnetic_order": "none"}, "notes_on_the_results": {"notes": ["With 2% less and more volume (steps of 0.02 in ln V), and the shape and atoms relaxed, the pressure changes by +0.64 and −0.57 GPa, which is a bulk modulus of 30.3 GPa. Each 1% of volume changes a by 0.30% and c by 0.40%.", "The r²SCAN gap changes by +122 meV when squeezed and by −119 meV when stretched, so dE/d ln V is −6.03 eV and dE/dP is 198.9 meV per GPa.", "The gap stays direct, so the least direct gap has nearly the same slope."]}, "run_times": {"this_property": ["r²SCAN relaxation in a fixed cell, 5 runs (18 atoms, 196 k-points): from 8 s (3 steps) to 13 s (4 steps) on 16 vCPUs (AMD EPYC), summing to 55 s.", "r²SCAN single point with band energies, 3 runs (18 atoms, 48 k-points): from 15 s (bands at 27 k-points) to 18 s (bands at 30 k-points) on 4 vCPUs (AMD EPYC), summing to 49 s.", "Together these used 18 vCPU-minutes."]}}